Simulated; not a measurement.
{"formula": "CsBiF4", "space_group": "Cmcm", "property": "spin–orbit splittings at the band edges", "method": {"name": "r²SCAN with spin–orbit coupling", "program": "dft", "known_error": "In our tests on 11 semiconductors with no atom heavier than tellurium, r²SCAN's split-off energies were typically 5% under the measured ones (in Carrier and Wei, arXiv:cond-mat/0403409), while its gaps are usually too narrow, and its spin splittings have had only one test against measurement (Sakano et al., arXiv:1205.3005)."}, "notes": ["The bands, and so the gap, were made self-consistent with spin–orbit coupling, with no atom moved.", "The crystal has an inversion, which with time reversal keeps every level twofold, so no band's spins are split.", "Coordinates of k are in the reciprocal axes of the conventional cell.", "The remaining notes are on the crystal's structure and ground state.", "Without spin–orbit coupling, the gap in r²SCAN of a compound of Pb, Bi or Po can be far wider than the real one, as it is in PbTe and Bi₂Te₃.", "With spin–orbit coupling a gap in r²SCAN is usually too narrow, so it needn't be nearer the real one than the gap without."], "values": {"r²SCAN_gap_without_the_coupling_eV": 3.96, "r²SCAN_gap_with_the_coupling_eV": 2.94, "valence_top_at": "near k = (0.5, 0.17, 0)", "conduction_bottom_at": "near k = (0.5, 0.17, 0)", "valence_spin_splitting_meV": 0, "valence_spin_splitting_coefficient_α_eV_Å": 0, "conduction_spin_splitting_meV": 0, "conduction_spin_splitting_coefficient_α_eV_Å": 0}, "structure": {"cell": {"a": 4.571, "b": 17.946, "c": 6.974}, "sites": [["Cs", "4c", 0, 0.3232, 0.25], ["Bi", "4c", 0, 0.0874, 0.25], ["F", "4a", 0, 0, 0], ["F", "4c", 0, 0.599, 0.25], ["F", "8f", 0, 0.1749, 0.0361]], "relaxed_in": "r²SCAN", "starting_structure": "a calculated one from the Alexandria database"}, "ground_state": {"method": "r²SCAN", "program": "dft", "energy_above_hull_meV_per_atom": 43, "magnetic_order": "none"}, "notes_on_the_results": {"notes": ["Without the coupling, neither edge is a threefold level that lies clear of the other bands, so no split-off energy is given.", "The remaining notes are on the crystal's structure and ground state.", "The crystal lies 43 meV per atom above another structure of this formula, one built by analogy with a form of TlSbF₄, in space group P2_1/c."]}, "run_times": {"this_property": ["r²SCAN+SOC single point with band energies (12 atoms, 36 k-points, with a search for the band edges over many further k-points): 11 s on 16 vCPUs (Intel Xeon)."]}}